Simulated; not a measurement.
{"formula": "Ca2YNi9", "space_group": "R-3m", "property": "relaxed structure and formation energy", "method": {"name": "r²SCAN", "program": "dft", "known_error": "On magnetic metals in our tests, it missed measured formation enthalpies by 0.08 eV per atom and volumes by 2% on average. Its competing phases and elements may have used any of our builds. Put on one zero, their energies agreed within 0.13 meV per atom in nine of ten, but about one magnetic run in fifty ended in another state."}, "notes": ["A learned potential took the relaxation's first steps, and DFT finished it. No distortion of lower symmetry was looked for, except any that an order of spins or orbitals brings, so the crystal may be unstable against one.", "The hull is built from a list of measured and predicted phases of these elements, in the same method. Most of those were relaxed by a learned potential and then loosely by DFT, which in a few left the potential's cell as it was.", "In our tests the cohesive energies of 22 transition metals missed by 0.4 eV per atom on average, and a compound carries its elements' errors in proportion.", "The states at the Fermi level are averaged over about 0.1 eV.", "A label such as Ni1 counts that element's sites, in the structure's order.", "The formation energy is relative to fcc Ca, hcp Y (ferromagnetic in r²SCAN, unlike the real metal; the moments lower that metal by about 40 meV per Y atom) and ferromagnetic fcc Ni.", "Our list of phases has no other structure of this formula, so none was compared."], "caution": "Some of these results are doubtful; see the notes after them.", "structure": {"cell": {"a": 4.92, "c": 24.23}, "sites": [["Ca", "6c", 0, 0, 0.1412], ["Y", "3a", 0, 0, 0], ["Ni", "3b", 0, 0, 0.5], ["Ni", "6c", 0, 0, 0.3326], ["Ni", "18h", 0.1657, 0.8343, 0.4134]], "relaxed_in": "r²SCAN", "before_relaxation": {"source": "a calculated one from the Open Quantum Materials Database", "space_group": "R-3m", "cell": {"a": 4.955, "c": 24.362}, "sites": [["Ca", "6c", 0, 0, 0.1412], ["Y", "3a", 0, 0, 0], ["Ni", "3b", 0, 0, 0.5], ["Ni", "6c", 0, 0, 0.3326], ["Ni", "18h", 0.1659, 0.8341, 0.4139]]}}, "values": {"formation_energy_eV_per_atom": -0.206, "energy_above_hull_meV_per_atom": 1, "cohesive_energy_eV_per_atom": 4.39, "band_gap_eV": 0.0, "states_at_fermi_level_per_eV_per_atom": 0.63, "unenhanced_sommerfeld_coefficient_mJ_per_K2_per_mol_of_atoms": 1.49, "density_g_per_cm3": 6.84, "volume_Å3_per_atom": 14.11, "magnetic_order": "ferromagnetic", "kind_of_order_is_decided_in_this_method": false, "net_moment_μB_per_formula_unit": 2.5, "dimensions_of_bonding": 3, "is_polar": false, "nearest_neighbours_Å": {"Ni–Ni": 2.39, "Y–Ni": 2.84, "Ca–Ni": 2.87}, "neighbours": {"Ca": "12 Ni (6 at 2.87, 3 at 2.91 and 3 at 3.07 Å), 3 Ca at 3.10 Å and 1 Y at 3.42 Å", "Y": "18 Ni (6 at 2.84 and 12 at 3.13 Å) and 2 Ca at 3.42 Å", "Ni1": "6 Ni at 2.53 Å and 6 Ca at 2.91 Å [icosahedron]", "Ni2": "9 Ni (3 at 2.39, 3 at 2.41 and 3 at 2.84 Å) and 3 Y at 2.84 Å", "Ni3": "7 Ni at 2.39 to 2.53 Å, 3 Ca (2 at 2.87 and 1 at 3.07 Å) and 2 Y at 3.13 Å [icosahedron]"}, "lowest_mixture_of_other_formulas": [{"formula": "CaNi2", "space_group": "Fd-3m", "share_of_atoms": 0.5, "formation_energy_eV_per_atom": -0.121, "structure_is_from": "the Materials Project"}, {"formula": "YNi5", "space_group": "P6/mmm", "share_of_atoms": 0.5, "formation_energy_eV_per_atom": -0.292, "structure_is_from": "the Materials Project"}], "energy_above_that_mixture_meV_per_atom": 1}, "notes_on_the_results": {"notes": ["The relaxed crystal is itself among the listed phases, one from OQMD.", "The magnetic order is undecided, since the lowest states are too close to rank with confidence. DFT often gives a metal weak moments that the real one lacks, so this one's may not be real."]}, "run_times": {"relaxation_and_ground_state": ["The learned potential PET-OMat, first guess at the structure, which DFT may not use (12 atoms): 10 s on 4 vCPUs (AMD EPYC).", "r²SCAN single point, 9 runs (12 atoms): from 11 s (64 k-points, spin-polarised) to 38 s (256 k-points, spin-polarised, light settings) on 4 vCPUs (AMD EPYC), summing to 3.2 min.", "r²SCAN single point, 5 runs (spin-polarised): from 16 s (12 atoms, 512 k-points) to 34 s (24 atoms, 256 k-points) on 16 vCPUs (AMD EPYC), summing to 2.0 min.", "r²SCAN relaxation, 3 runs: from 15 s (12 atoms, 512 k-points, 6 steps) to 54 s (24 atoms, 256 k-points, spin-polarised, 4 steps) on 16 vCPUs (AMD EPYC), summing to 85 s.", "r²SCAN single point with band energies (12 atoms, 512 k-points, bands at 150 k-points, spin-polarised): 34 s on 16 vCPUs (AMD EPYC).", "Together these used 77 vCPU-minutes."]}}